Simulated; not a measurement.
{"formula": "RuSb", "space_group": "Pnma", "property": "vacancy", "of": {"defect": "Ru vacancy", "charge": 0}, "method": {"name": "r²SCAN supercell, relaxed in a fixed cell", "program": "dft", "known_error": "In 25 pure metals the vacancy's energy was 0.3 eV from the measured one on average and up to 1.1 eV off; no alloy or metallic compound was checked, and of magnetic compounds only two oxides, whose O vacancies were 0.3 and 0.9 eV too high."}, "notes": ["It is in a supercell of 48 atoms that repeats every 9.6 Å.", "The values leave out spin–orbit coupling."], "structure": {"cell": {"a": 5.885, "b": 3.807, "c": 6.607}, "sites": [["Ru", "4c", 0.0049, 0.25, 0.2077], ["Sb", "4c", 0.2008, 0.25, 0.5818]], "relaxed_in": "r²SCAN", "starting_structure": "a measured one from the Crystallography Open Database"}, "values": {"formation_energy_with_its_atom_put_in_its_element_eV": -0.18, "the_same_with_no_atom_moved_eV": 0.06, "element_as": "hcp Ru (space group P6_3/mmc)", "change_of_net_moment_muB": 0.0}, "ground_state": {"method": "r²SCAN", "program": "dft", "energy_above_hull_meV_per_atom": 65, "magnetic_order": "none"}, "notes_on_the_results": {"notes": ["Since its energy is below zero, the perfect crystal would give up some Ru to the element.", "Relaxing moves the nearest atoms: 6 Sb by between 0.18 Å inwards and 0.13 Å outwards; 2 Ru by 0.04 Å inwards on average.", "A learned potential (PET-OMat) gave DFT its first guess, and found no other low minimum by pushing the atoms around this vacancy."]}, "run_times": {"this_property": ["The learned potential PET-OMat, relaxations of a supercell with a vacancy (47 atoms, 1 defect position): 25 s on 16 vCPUs (AMD EPYC).", "r²SCAN relaxation in a fixed cell, 2 runs (18 k-points): 5.1 min (48 atoms, 4 steps) and 8.4 min (47 atoms, 5 steps) on 16 vCPUs.", "r²SCAN single point, 5 runs: from 72 s (47 atoms, 18 k-points) to 17 min (47 atoms, 180 k-points) on 16 vCPUs (AMD EPYC), summing to 30 min.", "r²SCAN single point (8 atoms, 108 k-points): 24 s on 4 vCPUs (Intel Xeon).", "Together these used 12 vCPU-hours.", "Its runs, timed or not, include those on the perfect crystal, but not any shared ones behind its element's energy."]}}